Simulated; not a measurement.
{"material": "amorphous SiO₂/largely crystalline HfO₂ with an oxide layer of 75% Sr and 25% Ho", "family": "dipole layers between amorphous silica and largely crystalline hafnia", "design": {"dopant": "Sr", "codopant": "Ho", "share": 25}, "added_cations_1e14_per_cm2": {"Ho": 1.81, "Sr": 5.44}, "method": "Learned potentials made this structure. NEP89 quenched the two films, and PET-MAD relaxed them, and then, with every mass set to 25 u, melted the middle of the stack at 5000 K, held it at 3200 K for 4.5 ps, cooled it to 1400 K in 9 ps and then to 100 K, and relaxed it. r²SCAN in our DFT code at 500 eV (PAW, Γ point, dipole correction) then relaxed it for up to 12 steps, towards 0.12 eV/Å. Atoms tagged 0 stayed where the potentials put them, and those tagged 2 moved as one body. The undoped stacks' and crystalline oxides' values were calculated beforehand in our DFT code, with the same PAW files. A threshold shift is the vacuum step of a blank, which is the same stack with a layer of HfO₂, less this stack's. The learned potential is poor for open 4f shells, so it melted Y in place of Ho, and only the DFT relaxation tells the two apart. There Ho is trivalent, with its 4f electrons held in the core, so their levels are left out of the gap.", "check_against_measurements": "This method missed its check: for six elements, differences between mean shifts were 0.32 V off, where 0.25 was allowed and predicting no change gives 0.44. That supports a large change's direction, and not its size. The other quantities are unchecked. No measured shift was compared for Ho. Measured with Sr alone, in other stacks: the most negative of five caps of unknown dose (Kirsch et al., Applied Physics Letters, 2008), whose shifts were 0.25 to 0.6 V in size (Sivasubramani et al., VLSI Symposium 2007).", "limits": "There is no silicon channel, gate metal or fixed charge, and the layer was put at the interface by hand. The potentials have no explicit long-range electrostatics. PET-MAD's energies favour large dipoles more than r²SCAN's do, so it probably exaggerates differences between layers. The slab's free faces can set its gap. The melt's height is fixed by an assumed volume for each oxide, which the added thickness mostly repeats.", "note": "This is one small glass. Its step scatters from glass to glass by 0.6 to 1.2 V, depending on the layer, so only the mean of many is a prediction. A state's shares are as our DFT code divides it among the atoms, and another division would give other shares.", "caution": "Some of these results are doubtful; see the notes after them.", "zero_of_the_shifts": "The blank only adds HfO₂ to HfO₂, which should shift nothing, yet its vacuum step lies 0.26 ± 0.05 V from that of the stack with no layer, for an unknown cause. So the zero of these shifts is unsure by about that much, and those from the blank were mostly more negative than the measured ones.", "threshold_shift_of_all_cells_V": {"mean": -0.954, "standard_error": 0.081, "cells": 128, "mean_from_the_stack_with_no_layer": -0.689}, "r2SCAN": {"vacuum_step_hafnia_less_silica_eV": -0.507, "slab_gap_eV": 3.994, "highest_filled_state_shares": {"O": 0.95, "Si": 0.02, "Hf": 0.0, "Ho": 0.01, "Sr": 0.01}, "lowest_empty_state_shares": {"O": 0.39, "Si": 0.0, "Hf": 0.61, "Ho": 0.0, "Sr": 0.0}, "threshold_shift_V": -0.267, "largest_force_left_eV_per_angstrom": 0.935, "dopants": {"Ho": {"effective_coordination_number": 5.07, "oxygen_bond_angstrom": 2.234, "share_of_its_oxygens_on_Si": 0.36, "share_of_its_oxygens_on_Hf": 0.73}, "Sr": {"effective_coordination_number": 5.23, "oxygen_bond_angstrom": 2.533, "share_of_its_oxygens_on_Si": 0.82, "share_of_its_oxygens_on_Hf": 0.23}}, "Si_O_Si_bridges": 39, "oxygens_on_one_Si": 18, "O_O_bonds": 0}, "structure_from_the_learned_potentials": {"cell_angstrom": [10.5, 10.5, 29.0], "elements": "O O O O O O Si O O O O Si O Si O O O O O O Si Si O O O Si O O Si Si O O Si O O O Si Si O O O Si O Si O Si O O O O O Si Si Si O O Si Si O Si O Si O Si O O O Si O O O Si O O O Hf O O O Hf Hf Hf O O O Hf Hf O O O O O O O O O O O Hf O O Hf O Hf O Hf O O Hf Hf O O Hf O O Hf Hf Hf O O O O O Hf Hf Hf O O O O O O Hf O O O Hf Hf O O Hf Hf O O Ho O Sr O O Sr Ho Sr O O O O Sr Sr Sr O O", "tags": "10001101011011010100010001101011110100110100101110011000110110110010001012112222121121221212222111111221211221212112211222212111121221121112221211111111111111111", "positions_angstrom": [[9.549, 6.725, 15.553], [0.661, 9.747, 8.122], [6.392, 0.08, 5.857], [7.056, 6.276, 7.747], [8.685, 3.5, 11.83], [6.906, 4.272, 9.828], [3.548, 4.322, 8.368], [7.602, 2.218, 13.864], [1.014, 5.761, 5.499], [0.482, 10.335, 10.745], [6.527, 7.157, 14.714], [2.032, 4.522, 5.798], [3.371, 9.31, 11.293], [5.943, 8.911, 9.678], [0.21, 8.219, 6.004], [8.583, 2.218, 9.475], [8.786, 9.761, 6.846], [3.39, 5.32, 9.597], [6.623, 9.384, 8.271], [3.448, 2.837, 9.016], [7.683, 5.137, 8.678], [3.818, 0.176, 10.474], [4.848, 4.446, 7.399], [6.923, 8.059, 5.921], [3.56, 4.6, 5.146], [10.237, 6.53, 9.475], [2.396, 4.145, 11.822], [0.083, 6.417, 7.91], [0.696, 9.214, 9.642], [8.781, 2.547, 7.871], [6.494, 2.117, 11.307], [0.816, 5.718, 10.365], [6.857, 0.955, 14.583], [3.488, 1.392, 11.395], [0.452, 0.403, 5.743], [0.127, 4.454, 16.487], [10.4, 6.648, 6.3], [6.131, 1.59, 6.424], [1.959, 8.172, 9.51], [3.92, 7.23, 14.636], [1.228, 3.154, 5.349], [9.284, 5.149, 15.753], [7.602, 1.926, 6.983], [0.953, 1.858, 6.31], [9.993, 8.09, 9.904], [5.069, 4.354, 5.792], [8.76, 5.875, 9.708], [5.388, 10.355, 10.222], [3.221, 10.006, 14.325], [2.431, 1.623, 6.919], [10.278, 2.245, 7.364], [8.885, 3.097, 13.451], [7.609, 2.945, 10.627], [3.51, 1.493, 8.111], [5.62, 2.829, 5.472], [5.017, 1.381, 7.578], [5.138, 6.141, 14.633], [3.736, 0.903, 14.899], [8.871, 6.285, 5.814], [2.354, 5.409, 10.896], [5.248, 1.191, 14.228], [7.275, 6.494, 6.155], [8.972, 4.533, 14.227], [3.273, 7.955, 10.392], [2.263, 4.556, 7.41], [8.531, 4.134, 7.739], [6.869, 8.283, 10.825], [10.399, 9.663, 6.676], [6.222, 5.468, 5.4], [3.064, 0.186, 8.921], [2.996, 6.802, 11.497], [7.186, 9.444, 6.736], [7.682, 9.09, 19.493], [4.023, 10.212, 23.842], [4.06, 9.317, 19.97], [9.215, 7.822, 19.751], [9.26, 2.566, 21.84], [7.519, 7.772, 23.796], [7.525, 10.215, 23.844], [5.77, 3.813, 23.424], [5.975, 2.684, 19.734], [7.522, 1.155, 22.319], [0.199, 3.826, 19.569], [5.895, 1.389, 18.318], [4.021, 2.519, 23.791], [0.605, 0.139, 18.114], [4.026, 6.4, 22.318], [9.272, 0.036, 22.03], [8.425, 9.132, 16.713], [4.02, 4.963, 23.85], [0.276, 9.024, 19.355], [2.266, 2.559, 21.839], [0.526, 4.959, 23.854], [9.267, 7.813, 21.839], [5.774, 0.036, 22.027], [7.824, 3.756, 19.498], [8.908, 7.998, 13.15], [2.083, 6.903, 17.894], [2.052, 2.757, 19.675], [5.951, 6.85, 18.085], [9.289, 6.323, 18.4], [5.775, 9.064, 23.416], [5.768, 2.563, 21.836], [8.197, 8.16, 14.964], [7.52, 4.964, 23.854], [9.248, 2.374, 19.761], [2.486, 4.386, 18.644], [0.516, 2.517, 23.795], [9.269, 3.814, 23.429], [5.764, 8.109, 19.637], [5.774, 5.284, 22.034], [3.918, 1.752, 19.97], [7.522, 6.403, 22.324], [0.674, 6.61, 20.18], [5.623, 9.415, 17.968], [2.276, 9.061, 23.417], [0.526, 6.397, 22.322], [7.458, 10.457, 17.791], [4.631, 7.916, 9.491], [2.282, 7.808, 21.832], [7.515, 2.521, 23.797], [4.029, 7.77, 23.79], [9.274, 5.287, 22.042], [2.353, 8.086, 19.63], [4.022, 1.15, 22.317], [0.68, 5.445, 18.416], [5.511, 4.337, 18.779], [7.444, 6.603, 20.222], [0.566, 1.297, 20.193], [0.531, 7.768, 23.789], [9.228, 1.071, 18.215], [2.274, 5.281, 22.032], [9.273, 9.066, 23.422], [7.534, 1.357, 20.291], [0.607, 0.163, 16.157], [0.524, 10.208, 23.848], [7.324, 5.407, 18.404], [4.174, 0.229, 18.359], [3.848, 0.844, 16.498], [2.27, 0.033, 22.028], [0.521, 1.149, 22.321], [2.272, 3.813, 23.424], [1.7, 1.85, 17.935], [5.775, 7.812, 21.832], [4.096, 5.657, 17.79], [2.409, 9.574, 18.104], [7.614, 6.175, 12.183], [2.754, 2.132, 14.437], [3.977, 6.78, 20.018], [4.657, 3.172, 12.611], [0.992, 2.236, 15.682], [2.05, 8.44, 15.647], [7.267, 10.006, 13.948], [5.473, 5.416, 13.209], [4.887, 5.15, 15.874], [7.978, 4.813, 16.637], [4.982, 8.888, 13.235], [8.62, 9.766, 11.685], [1.273, 1.997, 11.82], [10.257, 2.309, 13.757], [7.17, 1.003, 16.123]]}, "structure_after_r2SCAN": {"cell_angstrom": [10.5, 10.5, 29.0], "elements": "O O O O O O Si O O O O Si O Si O O O O O O Si Si O O O Si O O Si Si O O Si O O O Si Si O O O Si O Si O Si O O O O O Si Si Si O O Si Si O Si O Si O Si O O O Si O O O Si O O O Hf O O O Hf Hf Hf O O O Hf Hf O O O O O O O O O O O Hf O O Hf O Hf O Hf O O Hf Hf O O Hf O O Hf Hf Hf O O O O O Hf Hf Hf O O O O O O Hf O O O Hf Hf O O Hf Hf O O Ho O Sr O O Sr Ho Sr O O O O Sr Sr Sr O O", "tags": "10001101011011010100010001101011110100110100101110011000110110110010001012112222121121221212222111111221211221212112211222212111121221121112221211111111111111111", "positions_angstrom": [[9.347, 6.706, 15.382], [0.661, 9.747, 8.122], [6.392, 0.08, 5.857], [7.056, 6.276, 7.747], [8.554, 3.484, 11.713], [6.838, 4.258, 9.747], [3.548, 4.322, 8.368], [7.504, 2.222, 13.894], [1.014, 5.761, 5.499], [0.507, 10.319, 10.72], [6.62, 7.294, 14.731], [2.032, 4.522, 5.798], [3.34, 9.312, 11.227], [5.962, 8.89, 9.673], [0.21, 8.219, 6.004], [8.521, 2.182, 9.449], [8.786, 9.761, 6.846], [3.388, 5.339, 9.582], [6.623, 9.384, 8.271], [3.448, 2.837, 9.016], [7.683, 5.137, 8.678], [3.837, 0.183, 10.467], [4.848, 4.446, 7.399], [6.923, 8.059, 5.921], [3.56, 4.6, 5.146], [10.234, 6.517, 9.469], [2.415, 4.184, 11.816], [0.083, 6.417, 7.91], [0.714, 9.191, 9.627], [8.781, 2.547, 7.871], [6.382, 2.117, 11.246], [0.814, 5.713, 10.364], [6.732, 0.836, 14.349], [3.505, 1.411, 11.363], [0.452, 0.403, 5.743], [-0.056, 4.369, 16.114], [10.4, 6.648, 6.3], [6.131, 1.59, 6.424], [1.96, 8.136, 9.453], [3.981, 7.151, 14.775], [1.228, 3.154, 5.349], [9.102, 5.112, 15.488], [7.602, 1.926, 6.983], [0.953, 1.858, 6.31], [10.003, 8.074, 9.91], [5.069, 4.354, 5.792], [8.76, 5.855, 9.717], [5.401, 10.317, 10.24], [3.22, 9.912, 13.981], [2.431, 1.623, 6.919], [10.278, 2.245, 7.364], [8.757, 3.062, 13.301], [7.495, 2.927, 10.546], [3.51, 1.493, 8.111], [5.62, 2.829, 5.472], [5.017, 1.381, 7.578], [5.284, 6.17, 14.593], [3.577, 0.851, 14.546], [8.871, 6.285, 5.814], [2.36, 5.436, 10.882], [5.142, 1.253, 14.142], [7.275, 6.494, 6.155], [8.875, 4.564, 13.937], [3.275, 7.958, 10.339], [2.263, 4.556, 7.41], [8.531, 4.134, 7.739], [6.928, 8.257, 10.778], [10.399, 9.663, 6.676], [6.222, 5.468, 5.4], [3.064, 0.186, 8.921], [2.996, 6.83, 11.476], [7.186, 9.444, 6.736], [7.221, 9.074, 19.351], [3.676, 10.112, 23.327], [3.686, 9.23, 19.522], [8.868, 7.865, 19.118], [8.913, 2.465, 21.325], [7.173, 7.671, 23.281], [7.178, 10.114, 23.329], [5.424, 3.712, 22.909], [5.606, 2.656, 19.235], [7.175, 1.054, 21.804], [-0.073, 3.794, 19.156], [5.574, 1.377, 17.775], [3.674, 2.419, 23.276], [0.061, -0.121, 17.628], [3.679, 6.299, 21.803], [8.926, -0.065, 21.515], [8.827, 8.972, 17.212], [3.673, 4.862, 23.335], [0.092, 9.012, 19.232], [1.919, 2.458, 21.324], [0.179, 4.858, 23.339], [8.921, 7.712, 21.324], [5.428, -0.064, 21.512], [7.434, 3.709, 19.083], [9.025, 8.204, 13.262], [1.787, 6.837, 17.421], [1.696, 2.637, 19.155], [5.629, 6.812, 17.607], [8.97, 6.198, 17.968], [5.428, 8.964, 22.901], [5.421, 2.462, 21.321], [8.239, 8.39, 14.992], [7.174, 4.863, 23.339], [8.959, 2.42, 19.276], [2.182, 4.233, 18.048], [0.169, 2.416, 23.28], [8.923, 3.713, 22.914], [5.394, 7.994, 19.207], [5.427, 5.183, 21.519], [3.583, 1.644, 19.454], [7.176, 6.302, 21.809], [0.361, 6.533, 19.675], [5.356, 9.395, 17.608], [1.929, 8.961, 22.902], [0.179, 6.296, 21.806], [7.159, 10.484, 17.849], [4.65, 7.897, 9.476], [1.935, 7.708, 21.317], [7.168, 2.42, 23.282], [3.683, 7.669, 23.275], [8.927, 5.186, 21.527], [1.994, 8.028, 19.179], [3.675, 1.05, 21.802], [0.413, 5.386, 17.979], [5.128, 4.315, 18.371], [7.118, 6.535, 19.697], [0.175, 1.251, 19.737], [0.184, 7.667, 23.273], [8.932, 1.193, 17.708], [1.927, 5.18, 21.516], [8.926, 8.965, 22.907], [7.207, 1.227, 19.686], [0.278, -0.052, 15.646], [0.177, 10.108, 23.332], [6.972, 5.335, 17.939], [3.818, 0.126, 17.946], [3.378, 0.883, 16.145], [1.924, -0.068, 21.513], [0.174, 1.048, 21.806], [1.925, 3.712, 22.909], [1.224, 1.651, 17.516], [5.428, 7.711, 21.317], [3.78, 5.62, 17.305], [2.036, 9.498, 17.635], [7.77, 6.281, 12.191], [2.578, 2.043, 14.022], [3.649, 6.662, 19.523], [4.651, 3.282, 12.588], [0.874, 2.035, 15.385], [1.896, 8.404, 15.265], [7.084, 10.014, 13.47], [5.574, 5.65, 13.072], [5.082, 4.977, 15.65], [7.784, 4.635, 16.261], [4.996, 8.676, 13.06], [8.639, 9.838, 11.586], [1.269, 2.035, 11.664], [10.122, 2.254, 13.527], [7.139, 0.292, 15.822]]}, "notes_on_the_results": {"known_limit": "Where our DFT code holds a lanthanide's 4f shell in the core, it uses pslibrary's PAW files with an added f projector. That projector was set by agreement with VASP, so a repeat in VASP isn't wholly independent. "}, "run_times": ["melt and quench of 2 cells with the learned potential PET-MAD, 64 runs (161 atoms): 2,515 to 6,656 s each on 4 vCPUs (AMD EPYC, Intel Xeon).", "r²SCAN relaxation in our DFT code, 128 runs (161 atoms): 128 to 1,848 s each on 16 vCPUs (AMD EPYC, Intel Xeon).", "HSE06 single point in our DFT code, 4 runs (161 atoms): 502 to 836 s each on 16 vCPUs (AMD EPYC, Intel Xeon)."]}